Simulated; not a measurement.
{"formula": "YCrO4F", "space_group": "C2/m", "property": "lattice thermal conductivity", "of": {"temperature_K": 600}, "method": {"name": "the phonons' Boltzmann equation with three-phonon, four-phonon and isotope scattering, and wave-like tunnelling between branches, on forces from r²SCAN", "program": "The DFT code, phono3py 4.13 and FourPhonon 1.3, with our own scripts for the force constants", "known_error": "In our tests near 300 K, some in PBEsol, crystals that were too anharmonic for this method or had imaginary modes came out at 0.3 to 4 times the measured value."}, "notes": ["The crystal is taken as perfectly ordered, and any mixing of its elements on one kind of site, as in a solid solution, would usually lower the conductivity, and greatly if their masses differ widely.", "An element's sites are numbered in the order in which the structure lists them.", "Wavevectors q are in the reciprocal axes of the conventional cell.", "The remaining notes are on the crystal's structure and ground state.", "In a chromate or an alkali metal's vanadate, the gap in r²SCAN can be too wide, as four were by 15 to 23% in our tests."], "caution": "Some of these results are doubtful; see the notes after them.", "structure": {"cell": {"a": 9.204, "b": 7.156, "c": 6.625, "beta": 106.63}, "sites": [["Y", "4i", 0.2046, 0, 0.1053], ["Cr", "4i", 0.3499, 0, 0.7225], ["O", "4i", 0.2594, 0, 0.476], ["O", "4i", 0.4697, 0, 0.2462], ["O", "8j", 0.1983, 0.3185, 0.153], ["F", "4i", 0.0143, 0, 0.8197]], "relaxed_in": "r²SCAN", "starting_structure": "a calculated one from the Alexandria database"}, "values": {"conductivity_W_per_m_K": null}, "ground_state": {"method": "r²SCAN", "program": "dft", "energy_above_hull_meV_per_atom": 4, "magnetic_order": "none"}, "notes_on_the_results": {"notes": ["The conductivity isn't settled, since the calculation gives its phonons a mean width of 18.2% of their frequencies, counting none as over 100%, which is too wide for the method, whose limit is 8%. That width may be the method's error, since the crystal has stiff bonds, with phonons up to 1072 cm⁻¹, and where such bonds swing, as in a molecular ion, this method can overstate four-phonon scattering. Without four-phonon scattering, whose calculated rates are unsure once they are so high, the mean width would be 6.2%. The fitted force constants give no imaginary phonon.", "The solution itself came to 0.93 W/(m K), as a mean over directions. That and the figures below may be far off, and count as no values. In our tests, crystals that were too anharmonic mostly came out at 0.4 to 0.9 times their measured conductivities, but CuI at 4 times. The force constants were fitted to the forces in 100 randomly displaced supercells, with Born charges found by perturbation theory with r²SCAN.", "By direction, the solution came to 1.00 W/(m K) along a, 0.76 along b and 1.03 along c.", "The heat capacity is 2.52 MJ/(m³ K). In displacements as large as classical thermal motion's, the cubic forces are 20% of the harmonic ones. The strongest bonds set that figure, which says little of a loosely held atom. Over all the modes, most of which carry little heat, the phonons' widths are on average 18.2% of their frequencies, and would be 6.2% without four-phonon scattering. Four-phonon collisions make 53% of the scattering of those that carry the heat.", "Half of the heat is carried by phonons below 87 cm⁻¹, and nine tenths below 858, in a spectrum that reaches 1072 and whose widest gap runs from 498 to 837. Half is carried by free paths of over 0.71 nm, in modes that hold 3.1% of the heat capacity. Half is carried by phonons that are faster than 2.2 km/s, and half by those that live longer than 0.32 ps. These medians follow whichever modes still carry the heat, so more scattering can raise them.", "By frequency, in steps of 100 cm⁻¹ from zero, the shares of the heat are 55, 20, 5, 6, 3, 0, 0, 0, 5 and 3%, with 3% above 1000. By branch, counted from the lowest at each wavevector, the first 6 carry 14, 24, 9, 5, 3 and 3%, and the other 36 together 43%.", "These are the 8 modes with the largest shares of the heat on this mesh of 630 wavevectors, each with its number of equivalent wavevectors, its frequency, speed and lifetime, and their joint share: branch 2 at q = (1/5, 0, 0), ×2, 25 cm⁻¹, 3.3 km/s, 14 ps, 5.5%; branch 2 at q = (0, 0, 1/9), ×2, 20 cm⁻¹, 3.4 km/s, 12 ps, 4.0%; branch 2 at q = (1/5, 0, −1/9), ×2, 28 cm⁻¹, 3.5 km/s, 6.2 ps, 2.7%; branch 1 at q = (0, 0, 1/9), ×2, 12 cm⁻¹, 2.0 km/s, 20 ps, 2.3%; branch 2 at q = (0, 1/7, 1/9), ×4, 35 cm⁻¹, 4.6 km/s, 1.6 ps, 1.9%; branch 1 at q = (0, 1/7, 0), ×2, 11 cm⁻¹, 1.6 km/s, 15 ps, 1.3%; branch 2 at q = (0, 1/7, 0), ×2, 14 cm⁻¹, 2.1 km/s, 6.6 ps, 1.0%; branch 3 at q = (0, 0, 1/9), ×2, 36 cm⁻¹, 6.0 km/s, 0.82 ps, 0.8%. The modes nearest Γ also stand for the longer waves that the mesh misses, so their shares, and those of the lowest frequencies, depend on the mesh. The four-phonon rates are sampled at random, so the lifetime and share of a mode that is scattered mostly that way can be far off.", "It would be 98% higher without four-phonon scattering, the same with one isotope of each element, and the same by relaxation times, which treat every collision as resisting the flow. Tunnelling between modes gives 63% of it, or 0.59 W/(m K), which is left out of the shares of the heat above. Our own correction for the longest sound waves, which phono3py's mesh samples poorly, gives 3% of the conductivity. In grains of 100 nm, whose walls scatter every phonon, it is 0.91 W/(m K), or 98% as much. That includes 0.59 W/(m K) of tunnelling, which was calculated again with the walls' scattering added to the modes' widths. Of the heat in those grains, tunnelling aside, half is carried below 96 cm⁻¹ and nine tenths below 864, and the lowest three branches carry 43%. With tunnelling, the conductivity within such a grain is 0.97 W/(m K) along a, 0.75 along b and 1.01 along c. Tunnelling isn't calculated again for the mean values without four-phonon scattering and with one isotope of each element, but is held at 0.59 W/(m K).", "By the fitted force constants, the lowest optical mode at Γ is 56 cm⁻¹, moving the atoms mostly along b, with 78% of its kinetic energy on F and 17% on O (12% on O3); and the lowest mode of the waves that double the cell, at q = (0, 0, 1/2), is 40 cm⁻¹, moving the atoms mostly along b, with 37% of its kinetic energy on Y, 31% on O (14% on O2 and 13% on O3) and 25% on Cr. A mode can be low because its atoms are heavy, so these shares needn't show which atom is held most loosely.", "At 600 K its phonons are strongly damped. Heat then also shifts their frequencies, which is left out, and can change the value by a third or more. The widths and the four-phonon share may be too high, and the conductivity too low, since the crystal has stiff bonds, with phonons up to 1072 cm⁻¹, and where such bonds swing, as in a molecular ion, this method can overstate four-phonon scattering.", "A separate calculation of its harmonic spectrum, by frozen waves, found no imaginary mode at its own wavevectors."]}, "run_times": {"this_property": ["Drawing of randomly displaced supercells: 3 s on 4 vCPUs (Intel Xeon).", "r²SCAN single point, 30 runs: from 6 s (70 atoms, 4 k-points) to 24 s (70 atoms, 6 k-points) on 16 vCPUs, summing to 5.9 min.", "r²SCAN single point, 74 runs: from 8 s (56 atoms, 2 k-points) to 80 s (70 atoms, 6 k-points) on 4 vCPUs, summing to 29 min.", "r²SCAN DFPT permittivity and Born charges with their ground state (14 atoms, 75 k-points, further k-points of its own for the field's response): 42 s on 4 vCPUs (Intel Xeon 6975P-C).", "phono3py and FourPhonon, phonon Boltzmann transport with three-phonon scattering and randomly sampled four-phonon processes, after a fit of force constants to given forces (14 atoms, 630 three-phonon q-points): 6.2 min on 16 vCPUs (AMD EPYC).", "Together these used 5.2 vCPU-hours."]}}